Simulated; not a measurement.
{"formula": "C5H7Cl4N2Sb", "space_group": "P2_1/c", "property": "electric field gradients and quadrupole couplings", "method": {"name": "r²SCAN+rVV10", "program": "dft", "known_error": "In our tests on 74 crystals, 83 quadrupole couplings of various elements lay typically 10% from the measured ones, and within 25% four times in five, though small ones can be far off."}, "notes": ["The gradients are for atoms at rest. Vzz is the tensor's principal value of largest size. A coupling is the size of eQVzz/h, for the isotope's tabulated quadrupole moment Q (Stone, IAEA, INDC(NDS)-0833, 2021). A site's number counts its element's sites in the structure's order.", "Spin–orbit coupling is left out, which can move the gradients at and beside Sb. In our tests it moved some heavy elements' by next to nothing, and Bi's in Bi₂Se₃ by over half.", "Our tests had no ²H, and no ¹⁴N in a molecule. Where water or a CH₃, NH₃ or NH₄ group turns, a measured coupling is an average, and can be far smaller.", "The remaining notes are on the crystal's structure and ground state.", "In a crystal of molecules, the gap in r²SCAN+rVV10 was typically 35 to 45% narrower than by G₀W₀ in our tests.", "With spin–orbit coupling a gap in r²SCAN+rVV10 is usually too narrow, so it needn't be nearer the real one than the gap without."], "caution": "The crystal's structure or ground state is in some doubt; see the notes after the results.", "values": {"sites": {"Sb": {"Vzz_1e21_V_per_m2": -20.0, "asymmetry": 0.27, "isotope": "121Sb", "quadrupole_coupling_size_MHz": 263, "highest_NQR_line_MHz": 77.8}, "C1": {"Vzz_1e21_V_per_m2": 3.63, "asymmetry": 0.66}, "C2": {"Vzz_1e21_V_per_m2": 1.92, "asymmetry": 0.47}, "C3": {"Vzz_1e21_V_per_m2": 1.97, "asymmetry": 0.41}, "C4": {"Vzz_1e21_V_per_m2": -3.37, "asymmetry": 0.67}, "C5": {"Vzz_1e21_V_per_m2": -3.39, "asymmetry": 0.65}, "N1": {"Vzz_1e21_V_per_m2": -7.27, "asymmetry": 0.24, "isotope": "14N", "quadrupole_coupling_size_MHz": 3.59, "highest_NQR_line_MHz": 2.91}, "N2": {"Vzz_1e21_V_per_m2": -3.74, "asymmetry": 0.48, "isotope": "14N", "quadrupole_coupling_size_MHz": 1.85, "highest_NQR_line_MHz": 1.61}, "H1": {"Vzz_1e21_V_per_m2": 3.52, "asymmetry": 0.17, "isotope": "2H", "quadrupole_coupling_size_MHz": 0.243, "highest_NQR_line_MHz": 0.192}, "H2": {"Vzz_1e21_V_per_m2": 3.5, "asymmetry": 0.18, "isotope": "2H", "quadrupole_coupling_size_MHz": 0.242, "highest_NQR_line_MHz": 0.192}, "H3": {"Vzz_1e21_V_per_m2": 2.81, "asymmetry": 0.08, "isotope": "2H", "quadrupole_coupling_size_MHz": 0.194, "highest_NQR_line_MHz": 0.15}, "H4": {"Vzz_1e21_V_per_m2": 2.89, "asymmetry": 0.08, "isotope": "2H", "quadrupole_coupling_size_MHz": 0.199, "highest_NQR_line_MHz": 0.154}, "H5": {"Vzz_1e21_V_per_m2": 2.72, "asymmetry": 0.08, "isotope": "2H", "quadrupole_coupling_size_MHz": 0.188, "highest_NQR_line_MHz": 0.145}, "H6": {"Vzz_1e21_V_per_m2": 2.77, "asymmetry": 0.07, "isotope": "2H", "quadrupole_coupling_size_MHz": 0.192, "highest_NQR_line_MHz": 0.147}, "H7": {"Vzz_1e21_V_per_m2": 3.06, "asymmetry": 0.16, "isotope": "2H", "quadrupole_coupling_size_MHz": 0.211, "highest_NQR_line_MHz": 0.167}, "Cl1": {"Vzz_1e21_V_per_m2": 7.77, "asymmetry": 0.36, "Vzz_axis": "towards a neighbouring Sb", "isotope": "35Cl", "quadrupole_coupling_size_MHz": 15.3, "highest_NQR_line_MHz": 7.83}, "Cl2": {"Vzz_1e21_V_per_m2": 19.8, "asymmetry": 0.11, "Vzz_axis": "towards a neighbouring Sb", "isotope": "35Cl", "quadrupole_coupling_size_MHz": 39.2, "highest_NQR_line_MHz": 19.6}, "Cl3": {"Vzz_1e21_V_per_m2": 19.2, "asymmetry": 0.07, "Vzz_axis": "towards a neighbouring Sb", "isotope": "35Cl", "quadrupole_coupling_size_MHz": 38.0, "highest_NQR_line_MHz": 19.0}, "Cl4": {"Vzz_1e21_V_per_m2": 10.1, "asymmetry": 0.32, "Vzz_axis": "at 78° to the line to its nearest atom, an H", "isotope": "35Cl", "quadrupole_coupling_size_MHz": 19.9, "highest_NQR_line_MHz": 10.1}}}, "structure": {"cell": {"a": 7.853, "b": 12.382, "c": 10.874, "beta": 93.84}, "sites": [["Sb", "4e", 0.2461, 0.0687, 0.4869], ["C", "4e", 0.1873, 0.6122, 0.5765], ["C", "4e", 0.1978, 0.4995, 0.5552], ["C", "4e", 0.2705, 0.6815, 0.4961], ["C", "4e", 0.2812, 0.0378, 0.9575], ["C", "4e", 0.3532, 0.6392, 0.401], ["N", "4e", 0.1019, 0.6514, 0.6685], ["N", "4e", 0.3573, 0.5314, 0.3825], ["H", "4e", 0.0435, 0.6013, 0.7258], ["H", "4e", 0.086, 0.7319, 0.6788], ["H", "4e", 0.1388, 0.0573, 0.1149], ["H", "4e", 0.2691, 0.7319, 0.0093], ["H", "4e", 0.2907, 0.1228, 0.9356], ["H", "4e", 0.4189, 0.6887, 0.3374], ["H", "4e", 0.4156, 0.5013, 0.3085], ["Cl", "4e", 0.0354, 0.5693, 0.17], ["Cl", "4e", 0.115, 0.2149, 0.5901], ["Cl", "4e", 0.3783, 0.189, 0.3484], ["Cl", "4e", 0.4911, 0.5917, 0.8528]], "relaxed_in": "r²SCAN+rVV10", "starting_structure": "a measured one from the Crystallography Open Database"}, "ground_state": {"method": "r²SCAN+rVV10", "program": "dft", "energy_above_hull_meV_per_atom": 129, "magnetic_order": "none"}, "notes_on_the_results": {"notes": ["By Löwdin's projections, Cl2's p orbital along the axis of Vzz holds 1.56 electrons, and the two across it 1.94 each on average; Cl3's p orbital along the axis of Vzz holds 1.57 electrons, and the two across it 1.94 each on average; Cl4's p orbital along the axis of Vzz holds 1.71 electrons, and the two across it 1.90 each on average. These counts move charge from anions to cations, so they compare only between sites with like neighbours, and to about 0.03 electron. In our tests such counts followed large changes of a gradient, but not always those of about 10%.", "The remaining notes are on the crystal's structure and ground state.", "The ground state's band edges weren't searched for again with spin–orbit coupling, so its gap with that may be too wide."]}, "run_times": {"this_property": ["r²SCAN+rVV10 single point with electric field gradients (76 atoms, 45 k-points): 25 s on 16 vCPUs (AMD EPYC).", "r²SCAN+rVV10 single point (76 atoms, 45 k-points): 58 s on 16 vCPUs (Intel Xeon).", "Together these used 22 vCPU-minutes."]}}